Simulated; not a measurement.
{"formula": "MgNi6Ga6", "space_group": "Immm", "property": "orbital make-up of the electronic states", "method": {"name": "r²SCAN, with Löwdin's projections of the states", "program": "our DFT code", "known_error": "In our tests on 61 crystals, our DFT code and VASP agreed within 0.05 eV on a centre and 1 point on a share nine times in ten, but another choice of orbitals often changes a share by 10 to 60% of itself, and typically moves a centre by 0.1 eV, or by 0.3 for an early metal's d and 0.7 for a metal's p."}, "notes": ["Our DFT code projects the states on free atoms' orbitals, made orthogonal by Löwdin's method, and our own script averages over energy, so counts and shares are approximate.", "A shell's centre is the mean energy of the middle 80% of its filled states, over all its element's atoms, and its marks are the means around their 10% and 90% points. Its count includes its share of the bonds, so a formally empty shell has one too.", "Energies are from the Fermi level, and states are counted down to −12 eV, or −17 for Ga 4s and Ga 4p. A shell may have gaps between its marks, so its centre is a mean and needn't be a level. Weight in a distant band can pull a mark far out, and the centre too.", "Densities of states are of both spins, and are converged to about 5%, except beside narrow peaks and in dips. Those at the Fermi level are averaged over about 0.1 eV, so beside a steep edge they take in its tail.", "The rest of the states lies in shells that aren't named, such as most elements' outer s, or in no orbital, as between the atoms. Most metals' empty p shells aren't projected on, so their neighbours' counts and shares take in part of that weight."], "caution": "The crystal's structure or ground state is in some doubt; see the notes after the results.", "values": {"filled_shells": {"Ni 3d": {"electrons_per_atom": 8.9, "centre_eV": -2.12, "lower_mark_eV": -3.8, "upper_mark_eV": -0.9}, "Ga 4s": {"electrons_per_atom": 1.2, "centre_eV": -6.81, "lower_mark_eV": -10.2, "upper_mark_eV": -2.4}, "Ga 4p": {"electrons_per_atom": 2.4, "centre_eV": -4.05, "lower_mark_eV": -8.6, "upper_mark_eV": -0.9}}, "states_at_the_fermi_level_per_eV_per_atom": 0.47, "mean_states_per_eV_per_atom_in_ranges_from_the_fermi_level": {"−1.5 to 0 eV": 1.06, "−0.3 to 0 eV": 0.47, "0 to 0.3 eV": 0.48, "0 to 1.5 eV": 0.35}, "shares_at_the_fermi_level_percent": {"Ni 3d": 56, "Ga 4p": 34, "Ga 4s": 6, "the rest": 5}, "states_at_the_fermi_level_per_eV_per_atom_of_its_element": {"Ni 3d": 0.57, "Ga 4s": 0.058, "Ga 4p": 0.35}}, "structure": {"cell": {"a": 4.944, "b": 8.029, "c": 8.542}, "sites": [["Mg", "2a", 0, 0, 0], ["Ni", "4h", 0, 0.2583, 0.5], ["Ni", "8k", 0.25, 0.25, 0.25], ["Ga", "4g", 0, 0.3339, 0], ["Ga", "4i", 0, 0, 0.3411], ["Ga", "4j", 0.5, 0, 0.1772]], "relaxed_in": "r²SCAN", "starting_structure": "a calculated one from the Alexandria database"}, "ground_state": {"method": "r²SCAN", "program": "our DFT code", "energy_above_hull_meV_per_atom": 37, "magnetic_order": "ferromagnetic", "kind_of_order_is_decided_in_this_method": false}, "notes_on_the_results": {"notes": ["Within 1.5 eV of the Fermi level the density of states, per eV and atom and averaged over about 0.1 eV, is highest (2.38) at −1.25 eV. Within 1.5 eV of the Fermi level it is lowest (0.23) at +0.70 eV.", "The remaining notes are on the crystal's structure and ground state.", "The magnetic order is undecided, since the lowest states are too close to rank with confidence. DFT often gives a metal weak moments that the real one lacks, so this one's may not be real."]}, "run_times": {"this_property": ["Our DFT code, r²SCAN single point with density of states (13 atoms, 8×8×8 k-mesh, 15×15×15 k-mesh for the density of states, spin-polarised): 2.3 min on 16 vCPUs (AMD EPYC)."]}}